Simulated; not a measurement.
{"formula": "BaNdAuSe2S", "space_group": "Cmcm", "property": "refractive index and optical absorption", "method": {"name": "r²SCAN+rVV10 by independent particles, moved to HSE06's gap, without excitons, local fields, phonons or spin–orbit coupling", "program": "our DFT code", "known_error": "We have no test with 4f electrons held in the core, and in our tests on 54 other crystals with direct gaps over 1.2 eV, it missed the refractive index measured below the gap by 3% on average."}, "notes": ["If p, d or f levels of Au form a band edge, spin–orbit coupling mixes them, which can brighten a weak or forbidden transition, though not one that parity forbids, and can shrink the spread between polarisations. The 4f electrons of Nd are held in the core, so every transition from or to them is missing, and the real crystal can absorb light below these onsets.", "The onsets share the error of HSE06's gap. In our tests on six semiconductors with 4f electrons in the core, HSE06's gap was narrower than the measured one, mostly an edge of absorption, by 0.35 eV on average and by up to 0.6.", "The remaining notes are on the crystal's structure and ground state.", "Nd is calculated as trivalent, with its 4f electrons held in the core, so their moment and levels are left out. Its PAW file is pslibrary's, regenerated with an added f projector that was set by agreement with VASP.", "The gap in r²SCAN+rVV10 is typically 20 to 30% too narrow, by our tests.", "The ground state's values with spin–orbit coupling are our DFT code's without it, plus the changes that VASP finds in r²SCAN, since our DFT code can't add it with our PAW files that hold 4f electrons in the core."], "structure": {"cell": {"a": 4.242, "b": 14.008, "c": 10.633}, "sites": [["Ba", "4c", 0, 0.2593, 0.25], ["Nd", "4a", 0, 0, 0], ["Au", "4c", 0, 0.5303, 0.25], ["Se", "8f", 0, 0.3558, 0.5558], ["S", "4c", 0, 0.9244, 0.25]], "relaxed_in": "r²SCAN+rVV10", "starting_structure": "a calculated one from the Open Quantum Materials Database"}, "values": {"refractive_index_at_long_wavelengths": 2.68, "electronic_permittivity": 7.19, "refractive_index_at_589_nm": 2.96, "refractive_index_at_589_nm_by_polarisation": {"along a": 3.01, "along b": 2.92, "along c": 2.94}, "birefringence_at_long_wavelengths": 0.055, "birefringence_at_589_nm": 0.09, "abbe_number": null, "onset_of_direct_absorption_at_1_per_μm_eV": 2.38, "onset_above_band_gap_eV": 0.49, "onset_of_direct_absorption_at_10_per_μm_eV": 3.04, "direct_absorption_at_589_nm_per_μm": 0, "efficiency_of_an_ideal_solar_cell_0.5_μm_thick_by_direct_absorption_percent": 12.0}, "ground_state": {"method": "r²SCAN+rVV10", "program": "our DFT code", "energy_above_hull_meV_per_atom": 3, "magnetic_order_without_4f_moments": "none"}, "notes_on_the_results": {"notes": ["Every transition is moved up by 0.53 eV, which makes the least direct gap 2.20 eV, as in HSE06. The band gap in HSE06 is 1.89 eV, and without phonons nothing is absorbed between the two.", "The transition across r²SCAN+rVV10's least direct gap, at Γ, is weak: its Kane energy 2|p|²/m is 0.84 eV, as a mean over polarisations (2.5 along a, 0.00 along b and 0.00 along c). The first transition at that point whose mean Kane energy is 1 eV or more lies 0.17 eV higher.", "Some polarisation reaches 1 per μm at 2.34 eV, and at 2.46 eV all of them do, a spread of 0.12 eV. By axis, it is first reached at 2.34 eV along a, 2.46 eV along b and 2.40 eV along c.", "Up to 9 eV, the mean ε₂, smoothed by 0.1 eV, has a peak of 11 at 4.1 eV.", "The mean index rises by 0.3072 from 656 to 486 nm, for an Abbe number of 6.4, which doesn't count, since the crystal absorbs at or near those wavelengths.", "Sunlight (AM1.5G) offers 17.3 mA/cm² above the band gap of 1.89 eV, of which a film 500 nm thick on a mirror, with no reflection at its front, absorbs 8.3 by direct transitions. With only the radiative loss of a perfect absorber with that gap, a film's efficiency would be 12.0%. With so indirect a gap a real film also absorbs with a phonon's help, as silicon does, and could be far more efficient."]}, "run_times": {"this_property": ["Our DFT code, HSE06 single point with band energies (12 atoms, 81 k-points, bands at 4 k-points): 5.9 min on 16 vCPUs (Intel Xeon).", "Our DFT code, r²SCAN+rVV10 single point with independent-particle optics (12 atoms, 81 k-points, 156 bands, k·p interpolation between the k-points): 2.3 min on 4 vCPUs (Intel Xeon).", "Our DFT code, r²SCAN+rVV10 single point with independent-particle optics (12 atoms, 81 k-points, 1 k-point for the optics, 42 empty bands): 64 s on 4 vCPUs (Intel Xeon).", "Together these used 1.8 vCPU-hours."]}}